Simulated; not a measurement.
{"subject": "A step of wet etching: the Si–Si bond of Si(OH)–Si under the dimer of a nine-atom cage cut from Si(100) and capped with H, attacked in water by OH⁻, with 3 further water molecules", "context": "The cluster is a free molecule that stands for one site of silicon, with no lattice to hold it. The etchant is met in TMAH, KOH and ammonia baths. Clusters and etchants are crossed systematically, so this needn't be a workable etch, and one step's rate isn't a film's etch rate.", "cluster_smiles": "O[Si:1]12[SiH2][SiH]3[SiH2][SiH]1[SiH2][SiH]([SiH2]3)[SiH2:2]2", "etchant_smiles": "[OH-:3]", "numbered_atoms": "1 is the centre, 2 leaves it, and 3 or an atom like it attacks. Protons on N, O, S and halogens are free to move, so the names are of the starting forms.", "total_charge": -1, "method": {"search": "A learned potential (OrbMol-v2), with a correction for the solvent that we fitted to DFT, searched at random for the complexes, intermediates and saddles, with protons passing directly or by way of the other molecules. It kept only paths on which the named etchant breaks the named bond, though a water may bind the centre too, and which leave the cluster's other bonds whole. So an attack by another of the molecules, on another bond or on a capping group may be faster. Most of that search ran on a quicker network that we taught to copy the potential, which then refined the lowest. All structures are closed shells, so no path by way of radicals, or of the solid's own electrons and holes, was searched.", "structures_and_vibrations": "B3LYP-D4 in PySCF, in a C-PCM continuum of water with SMD's radii (but at least 2 Å for metals), then converged the lowest candidates, followed each saddle downhill to both its ends by relaxations in short steps, and gave the vibrations, by differences of its forces. Its basis is def2-SVP on H to F, and def2-TZVP on heavier atoms without the main groups' f functions, with diffuse functions on N, chalcogens and halogens. Every structure, vibration and energy here is from DFT or beyond. ", "energies": "Final energies are single points by PySCF, in the def2-TZVPD basis with density fitting, in SMD's continuum of water at 25 °C, with SMD18's radii for Br and I and at least 2 Å for each metal. Elements past Kr have def2's scalar-relativistic core potentials, and there is no other relativity, no spin–orbit coupling and no counterpoise correction. The second continuum is C-PCM, with 1.2 times the van der Waals radii (1.32 Å for H, and at least 2.4 Å for metals) and no surface tensions. The values in a vacuum are on the same structures. There most ions with two or more negative charges don't bind their last electrons, which only the basis holds in. CCSD(T) is a composite estimate of its basis limit in a vacuum, with ωB97M-V's solvation energy added: Hartree–Fock in quadruple zeta, MP2's correlation extrapolated from triple and quadruple zeta (both by PySCF), and Psi4's DLPNO-CCSD(T) less its local MP2 in triple zeta, with its normal cut-offs, but for a tight one on pairs and looser ones on triples. The bases are jun-cc-pV(n+d)Z for H, B to F and Al to Cl, cc-pwCVnZ for the d block, and aug-cc-pwCVnZ less its highest diffuse shell for the heavier p block, with core potentials from Cu on. The d block's outer cores and the heavier p block's d shells are correlated, and other cores are frozen. On 14 small reactions of ours, the local approximation was 0.014 eV (0.6% of their mean size) from canonical CCSD(T) on average, and at most 0.04 eV (3%), and bound every complex a little too weakly.", "charges_and_bond_orders": "Charges, Wiberg's bond orders (both in intrinsic atomic orbitals) and frontier levels are ωB97M-V's in SMD. Atoms are numbered by their lines in that point's own structure, and angles are in degrees.", "free_energies": "A free energy adds to each method's energy the zero-point and thermal terms of a rigid rotor and harmonic oscillator, with Grimme's free-rotor entropy for soft modes, at 1 mol/L. Each state is the lowest arrangement that was found for it, with no symmetry number or entropy of conformers, so values are for one bond. Changes of conformer and of hydrogen bonds, the moves of protons away from an intermediate's centre or within the reactants' and products' complexes, and a metal's uptake of water are all taken to be fast.", "barriers_and_rates": "The barrier is the largest rise in free energy along the path, from the separate reactants, their complex, or any intermediate that is reached before that rise's top. B3LYP-D4, with estimated thermal terms, judges which minima off the path are so reached. But where such a minimum seemed deep enough to raise the barrier, and its way in lay within about 30 kJ/mol of that top, ωB97M-V at 25 °C settles it for all methods. Every method's barrier is along the path that is lowest by ωB97M-V, which needn't be its own lowest. Rates are Eyring's, with no tunnelling or recrossing. The continuum is that of pure water at 25 °C at every temperature, which is a rough stand-in for a hot or concentrated bath, and its own entropy is counted in the energy. Bringing molecules together costs a gas's entropy here, so a barrier from the separate reactants probably grows too fast with temperature, by roughly 15 kJ/mol in 100 K, and these rates give no reliable activation energy."}, "known_errors": "These calculations missed their check against measurements, in every method. On 31 measured rates of molecules in water, ωB97M-V's barriers are 13 kJ/mol (17%) off on average, which is over a hundredfold in rate. It orders 49 of 53 clearly different pairs of molecules' rates rightly, but its differences are about as far off as the measured ones are large. Against 19 etch rates of Si, Ge and their compounds, each taken as one site's barrier, it's 27 kJ/mol (30%) off, and orders only 16 of 21 clear pairs rightly, so it doesn't predict selectivities. Its 22 activation energies are 30 kJ/mol (51%) too low on average. No molecule tested an oxidation, fluoride's attack on Si, or any bond of Si or Ge but Si–O, and nothing tested HfO₂, ZrO₂, a low-k film or any III–V compound but AlN. For Si–Si and Si–H bonds, ωB97M-V's barriers are 4 kJ/mol (5%) off on average against five etch rates of silicon, in baths with no oxidant. Water's own path also runs in such a bath, so a barrier above water's doesn't mean that this etchant slows the step. In our own tests, three new searches in place of the one, with an earlier and less thorough way of following them up, moved 102 barriers by 4 kJ/mol (6%) on average, 13 of them by over 10, and by at most 26. Converging and vibrating the structures again in a triple-zeta basis on every atom moved 21 smaller cases' barriers by 1.2 kJ/mol (1.4%) on average, and by at most 4. The forces leave out the grid's response. Adding it, on a finer grid, moved 34 structures' free energies by 0.3 kJ/mol on average (0.4% of a typical barrier), and by at most 3.", "separate_reactants": {"about": "The zero of every level is the cluster alone at 1 mol/L, and the etchant together with its waters at 1 mol/L, each in the continuum.", "cluster": {"centre": "Si2", "centre's_charge": 0.56, "centre's_neighbours": [{"atoms": "Si2–Si10", "group": "SiH₂(Si), which leaves", "length_ang": 2.359, "bond_order": 0.94, "charge": 0.19}, {"atoms": "Si2–O1", "group": "OH", "length_ang": 1.675, "bond_order": 0.75, "charge": -0.89, "hydrogen_bonds_accepted": 0, "angle_from_the_leaving_atom": 116}, {"atoms": "Si2–Si3", "group": "SiH₂(Si)", "length_ang": 2.351, "bond_order": 0.97, "charge": 0.21, "angle_from_the_leaving_atom": 105}, {"atoms": "Si2–Si8", "group": "SiH(Si)(Si)", "length_ang": 2.385, "bond_order": 0.92, "charge": -0.01, "angle_from_the_leaving_atom": 104}], "highest_filled_eV": -8.771, "lowest_empty_eV": 0.024}, "etchant_with_its_waters": {"molecules": "OH⁻ + 3 H₂O", "highest_filled_eV": -9.85}}, "mechanism": "associative: the centre takes a new group, and the bond breaks afterwards", "lowest_path_found": [{"point": "the reactants' complex", "molecules": "Si₉H₁₃O⁻ + 4 H₂O", "free_energy_at_25_C_kJ_per_mol": {"ωB97M-V": -17.7, "PBE0-D3(BJ)": -19.6, "r²SCAN-D4": -23.1, "LC-ωPBE-D3(BJ)": -13.2, "ωB97M-V in C-PCM": -21.1}, "energy_without_thermal_terms_by_ωB97M-V_kJ_per_mol": -81.9, "centre": "Si2", "centre's_charge": 0.61, "centre's_neighbours": [{"atoms": "Si2–Si10", "group": "SiH₂(Si), which leaves", "length_ang": 2.37, "bond_order": 0.92, "charge": 0.16}, {"atoms": "Si2–O1", "group": "O", "length_ang": 1.619, "bond_order": 0.91, "charge": -1.0, "hydrogen_bonds_accepted": 3, "angle_from_the_leaving_atom": 116}, {"atoms": "Si2–Si3", "group": "SiH₂(Si)", "length_ang": 2.369, "bond_order": 0.92, "charge": 0.16, "angle_from_the_leaving_atom": 103}, {"atoms": "Si2–Si6", "group": "SiH(Si)(Si)", "length_ang": 2.397, "bond_order": 0.9, "charge": -0.02, "angle_from_the_leaving_atom": 103}]}, {"point": "saddle 1", "what": "Between the two ends of its descents, Si2–O11 forms and H15 moves from O11 to O1.", "unstable_mode_per_cm": "100i", "that_mode_mostly_changes": ["Si2–O11"], "free_energy_at_25_C_kJ_per_mol": {"ωB97M-V": 34.0, "PBE0-D3(BJ)": 40.2, "r²SCAN-D4": 33.9, "LC-ωPBE-D3(BJ)": 41.1, "ωB97M-V in C-PCM": 31.9}, "energy_without_thermal_terms_by_ωB97M-V_kJ_per_mol": -36.3, "centre": "Si2", "centre's_charge": 0.62, "centre's_neighbours": [{"atoms": "Si2–Si10", "group": "SiH₂(Si), which leaves", "length_ang": 2.353, "bond_order": 0.94, "charge": 0.2}, {"atoms": "Si2–O1", "group": "OH", "length_ang": 1.684, "bond_order": 0.73, "charge": -0.86, "hydrogen_bonds_accepted": 1, "angle_from_the_leaving_atom": 121}, {"atoms": "Si2–Si3", "group": "SiH₂(Si)", "length_ang": 2.386, "bond_order": 0.9, "charge": 0.15, "angle_from_the_leaving_atom": 99}, {"atoms": "Si2–Si6", "group": "SiH(Si)(Si)", "length_ang": 2.368, "bond_order": 0.92, "charge": 0.02, "angle_from_the_leaving_atom": 108}, {"atoms": "Si2–O11", "group": "OH", "length_ang": 2.522, "bond_order": 0.13, "charge": -0.92, "hydrogen_bonds_accepted": 2, "angle_from_the_leaving_atom": 84}]}, {"point": "intermediate 1", "what": "an adduct", "molecules": "Si₉H₁₅O₂⁻ + 3 H₂O", "free_energy_at_25_C_kJ_per_mol": {"ωB97M-V": 3.7, "PBE0-D3(BJ)": 10.4, "r²SCAN-D4": 3.1, "LC-ωPBE-D3(BJ)": 19.9, "ωB97M-V in C-PCM": -2.4}, "energy_without_thermal_terms_by_ωB97M-V_kJ_per_mol": -71.9, "centre": "Si2", "centre's_charge": 0.83, "centre's_neighbours": [{"atoms": "Si2–Si10", "group": "SiH₂(Si), which leaves", "length_ang": 2.377, "bond_order": 0.89, "charge": 0.13}, {"atoms": "Si2–O1", "group": "OH", "length_ang": 1.695, "bond_order": 0.7, "charge": -0.91, "hydrogen_bonds_accepted": 0, "angle_from_the_leaving_atom": 126}, {"atoms": "Si2–Si3", "group": "SiH₂(Si)", "length_ang": 2.515, "bond_order": 0.73, "charge": 0.04, "angle_from_the_leaving_atom": 90}, {"atoms": "Si2–Si6", "group": "SiH(Si)(Si)", "length_ang": 2.402, "bond_order": 0.86, "charge": -0.05, "angle_from_the_leaving_atom": 107}, {"atoms": "Si2–O12", "group": "OH", "length_ang": 1.855, "bond_order": 0.43, "charge": -0.86, "hydrogen_bonds_accepted": 2, "angle_from_the_leaving_atom": 93}]}, {"point": "saddle 2", "what": "Between the two ends of its descents, Si2–Si10 breaks.", "unstable_mode_per_cm": "76i", "that_mode_mostly_changes": ["Si2–Si10"], "free_energy_at_25_C_kJ_per_mol": {"ωB97M-V": 6.2, "PBE0-D3(BJ)": 15.1, "r²SCAN-D4": 13.6, "LC-ωPBE-D3(BJ)": 27.6, "ωB97M-V in C-PCM": -0.6}, "energy_without_thermal_terms_by_ωB97M-V_kJ_per_mol": -65.2, "centre": "Si2", "centre's_charge": 0.98, "centre's_neighbours": [{"atoms": "Si2–Si10", "group": "SiH₂(Si), which leaves", "length_ang": 3.081, "bond_order": 0.32, "charge": -0.24}, {"atoms": "Si2–O1", "group": "OH", "length_ang": 1.727, "bond_order": 0.61, "charge": -0.89, "hydrogen_bonds_accepted": 1, "angle_from_the_leaving_atom": 177}, {"atoms": "Si2–Si3", "group": "SiH₂(Si)", "length_ang": 2.347, "bond_order": 0.92, "charge": 0.17, "angle_from_the_leaving_atom": 79}, {"atoms": "Si2–Si6", "group": "SiH(Si)(Si)", "length_ang": 2.368, "bond_order": 0.91, "charge": -0.02, "angle_from_the_leaving_atom": 87}, {"atoms": "Si2–O11", "group": "OH", "length_ang": 1.689, "bond_order": 0.69, "charge": -0.86, "hydrogen_bonds_accepted": 1, "angle_from_the_leaving_atom": 82}]}, {"point": "intermediate 2", "what": "an intermediate with the bond broken and a new group on the centre", "molecules": "Si₉H₁₅O₂⁻ + 3 H₂O", "free_energy_at_25_C_kJ_per_mol": {"ωB97M-V": -16.2, "PBE0-D3(BJ)": -7.1, "r²SCAN-D4": -13.5, "LC-ωPBE-D3(BJ)": 7.7, "ωB97M-V in C-PCM": -23.8}, "energy_without_thermal_terms_by_ωB97M-V_kJ_per_mol": -86.7, "centre": "Si2", "centre's_charge": 1.11, "centre's_neighbours": [{"atoms": "Si2–Si10", "group": "SiH₂(Si), which leaves", "length_ang": 4.066, "bond_order": 0, "charge": -0.32}, {"atoms": "Si2–O1", "group": "OH", "length_ang": 1.668, "bond_order": 0.71, "charge": -0.9, "hydrogen_bonds_accepted": 1, "angle_from_the_leaving_atom": 50}, {"atoms": "Si2–Si3", "group": "SiH₂(Si)", "length_ang": 2.373, "bond_order": 0.92, "charge": 0.15, "angle_from_the_leaving_atom": 77}, {"atoms": "Si2–Si6", "group": "SiH(Si)(Si)", "length_ang": 2.37, "bond_order": 0.89, "charge": -0.07, "angle_from_the_leaving_atom": 91}, {"atoms": "Si2–O14", "group": "OH", "length_ang": 1.649, "bond_order": 0.81, "charge": -0.92, "hydrogen_bonds_accepted": 0, "angle_from_the_leaving_atom": 155}]}, {"point": "saddle 3", "what": "Between the two ends of its descents, H29 moves from O11 to Si10.", "unstable_mode_per_cm": "1006i", "that_mode_mostly_changes": ["O11–H29", "Si10–H29"], "free_energy_at_25_C_kJ_per_mol": {"ωB97M-V": -3.2, "PBE0-D3(BJ)": 1.3, "r²SCAN-D4": -12.7, "LC-ωPBE-D3(BJ)": 13.8, "ωB97M-V in C-PCM": -10.1}, "energy_without_thermal_terms_by_ωB97M-V_kJ_per_mol": -60.5, "centre": "Si2", "centre's_charge": 1.11, "centre's_neighbours": [{"atoms": "Si2–Si10", "group": "SiH₂(Si), which leaves", "length_ang": 3.942, "bond_order": 0, "charge": -0.1}, {"atoms": "Si2–O1", "group": "OH", "length_ang": 1.659, "bond_order": 0.78, "charge": -0.92, "hydrogen_bonds_accepted": 0, "angle_from_the_leaving_atom": 157}, {"atoms": "Si2–Si3", "group": "SiH₂(Si)", "length_ang": 2.384, "bond_order": 0.88, "charge": 0.11, "angle_from_the_leaving_atom": 78}, {"atoms": "Si2–Si6", "group": "SiH(Si)(Si)", "length_ang": 2.368, "bond_order": 0.9, "charge": -0.04, "angle_from_the_leaving_atom": 92}, {"atoms": "Si2–O11", "group": "OH", "length_ang": 1.644, "bond_order": 0.78, "charge": -0.93, "hydrogen_bonds_accepted": 2, "angle_from_the_leaving_atom": 47}], "other_changing_bonds": [{"atoms": "Si10–H29", "length_ang": 1.858, "bond_order": 0.52}, {"atoms": "O11–H29", "length_ang": 1.232, "bond_order": 0.39}]}, {"point": "the products' complex", "molecules": "Si₉H₁₅O₂⁻ + 3 H₂O", "free_energy_at_25_C_kJ_per_mol": {"ωB97M-V": -100.8, "PBE0-D3(BJ)": -78.7, "r²SCAN-D4": -96.6, "LC-ωPBE-D3(BJ)": -83.3, "ωB97M-V in C-PCM": -103.4}, "energy_without_thermal_terms_by_ωB97M-V_kJ_per_mol": -159.7, "centre": "Si2", "centre's_charge": 1.13, "centre's_neighbours": [{"atoms": "Si2–Si10", "group": "SiH₃(Si), which leaves", "length_ang": 4.422, "bond_order": 0, "charge": 0.41}, {"atoms": "Si2–O1", "group": "OH", "length_ang": 1.677, "bond_order": 0.72, "charge": -0.94, "hydrogen_bonds_accepted": 0}, {"atoms": "Si2–Si3", "group": "SiH₂(Si)", "length_ang": 2.394, "bond_order": 0.86, "charge": 0.09}, {"atoms": "Si2–Si6", "group": "SiH(Si)(Si)", "length_ang": 2.373, "bond_order": 0.88, "charge": -0.05}, {"atoms": "Si2–O11", "group": "O", "length_ang": 1.599, "bond_order": 0.96, "charge": -1.05, "hydrogen_bonds_accepted": 2}]}], "barrier": {"at_25_C_kJ_per_mol": {"ωB97M-V": 51.8, "PBE0-D3(BJ)": 59.8, "r²SCAN-D4": 57.0, "LC-ωPBE-D3(BJ)": 54.3, "ωB97M-V in C-PCM": 53.0}, "range_over_the_methods_kJ_per_mol": 8.0, "that_range_as_percent_of_ωB97M-V's_barrier": 15, "by_ωB97M-V_it_runs": "from the reactants' complex to saddle 1", "its_parts_by_ωB97M-V_kJ_per_mol": {"energy_in_a_vacuum": 34.4, "the_continuum": 11.2, "zero_point_energy": -1.6, "thermal_enthalpy": -3.7, "minus_T_times_entropy": 11.4}, "the_same_rise_by_the_structures'_B3LYP-D4_kJ_per_mol": 66.0}, "rates": [{"celsius": 25, "barrier_by_ωB97M-V_kJ_per_mol": 51.8, "log10_of_the_rate_per_second_with_1_mol_per_L_of_etchant": {"ωB97M-V": 3.7, "PBE0-D3(BJ)": 2.3, "r²SCAN-D4": 2.8, "LC-ωPBE-D3(BJ)": 3.3, "ωB97M-V in C-PCM": 3.5}, "log10_of_the_dilute_rate_constant_from_the_separate_reactants_by_ωB97M-V_L_per_mol_s": 6.8}, {"celsius": 80, "barrier_by_ωB97M-V_kJ_per_mol": 53.5, "log10_of_the_rate_per_second_with_1_mol_per_L_of_etchant": {"ωB97M-V": 5.0, "PBE0-D3(BJ)": 3.8, "r²SCAN-D4": 4.2, "LC-ωPBE-D3(BJ)": 4.6, "ωB97M-V in C-PCM": 4.8}}], "net_reaction": {"about": "That bond's reaction with the neutral reagent, between separate molecules in the continuum with no explicit water, each at 1 mol/L but for water, which is pure. Against eight measured equilibria, ωB97M-V's net reactions are 28 kJ/mol (109%) too favourable for the four in which HF replaces a borate's OH, and 6 (47%) off on average for the rest.", "smiles": "O + O[Si]12[SiH2][SiH]3[SiH2][SiH]([SiH2][SiH]1[SiH2]3)[SiH2]2 >> O[Si]1(O)[SiH2][SiH]2[SiH2][SiH]([SiH3])[SiH2][SiH]1[SiH2]2", "free_energy_at_25_C_kJ_per_mol": {"ωB97M-V": -75.4, "PBE0-D3(BJ)": -54.2, "r²SCAN-D4": -69.8, "LC-ωPBE-D3(BJ)": -62.3, "CCSD(T)": -65.6, "ωB97M-V in C-PCM": -79.2}, "energy_without_thermal_terms_by_ωB97M-V_kJ_per_mol": -97.1}, "other_saddles_or_held_points": {"about": "These are the structures' own B3LYP-D4 energies, with no thermal terms, above the reactants' complex. None is on the paths above.", "list": [{"between": ["the reactants' complex", "intermediate 2"], "is_a_saddle": true, "energy_kJ_per_mol": 88.1, "changing_bonds_ang": ["Si–Si 2.43", "Si–O 2.25", "O–H 1.06", "O–H 1.45"]}]}, "starts_in_the_search": 9980, "series": ["A bond under the dimer of a nine-atom cage cut from Si(100) and capped with H, in which what changes is the centre's groups", "Si–Si bonds of a centre with OH in cages cut from silicon, in which what changes is the site", "Si(OH)–Si under the dimer of a nine-atom cage cut from Si(100) and capped with H with each etchant"], "structures_ang": {"the separate cluster": ["O 1.632 2.404 2.066", "Si 0.720 1.364 1.121", "Si -0.657 0.031 2.483", "Si -0.992 -1.826 1.080", "Si -2.160 -1.159 -0.849", "Si -1.082 0.624 -1.941", "Si 1.153 0.042 -2.372", "Si 1.981 -0.185 -0.182", "Si 1.240 -2.302 0.526", "Si -0.736 2.389 -0.426", "H 2.243 3.008 1.614", "H 0.052 -0.396 3.721", "H -1.915 0.724 2.873", "H -1.702 -2.949 1.753", "H -3.542 -0.747 -0.473", "H -2.273 -2.315 -1.782", "H -1.847 1.025 -3.154", "H 1.828 1.151 -3.103", "H 1.306 -1.205 -3.169", "H 3.453 0.009 -0.069", "H 1.387 -3.340 -0.531", "H 1.971 -2.763 1.740", "H -0.075 3.524 -1.130", "H -1.987 2.892 0.205"], "the reactants' complex": ["O -0.267 1.704 1.120", "Si -0.056 0.243 0.456", "Si -1.923 -0.623 -0.718", "Si -0.936 -2.124 -2.232", "Si 0.722 -0.725 -3.132", "Si 1.704 0.111 -1.166", "Si 3.125 -1.622 -0.454", "Si 1.581 -3.061 0.575", "Si 0.090 -3.877 -1.049", "Si 0.477 -1.512 1.956", "O -0.273 3.685 -0.628", "O -3.042 3.905 -0.184", "O -2.712 2.171 2.006", "O 1.238 2.337 3.221", "H -0.219 2.950 0.056", "H -2.930 -1.278 0.166", "H -2.633 0.438 -1.491", "H -1.874 -2.678 -3.250", "H 0.078 0.356 -3.931", "H 1.689 -1.431 -4.018", "H 2.427 1.397 -1.381", "H 3.888 -2.253 -1.566", "H 4.109 -1.145 0.560", "H 2.209 -4.197 1.309", "H 0.823 -4.762 -1.999", "H -0.955 -4.710 -0.389", "H 1.421 -1.064 3.023", "H -0.714 -2.095 2.637", "H 0.258 4.410 -0.266", "H -2.088 3.928 -0.422", "H -3.050 3.328 0.613", "H -2.638 2.626 2.857", "H -1.765 1.987 1.723", "H 1.557 1.492 3.570", "H 0.680 2.086 2.428"], "saddle 1": ["O -1.830 -1.555 -0.742", "Si -0.526 -0.815 0.025", "Si 0.956 -2.662 0.312", "Si 3.049 -1.619 0.553", "Si 2.989 -0.255 -1.356", "Si 0.861 0.725 -1.121", "Si 1.187 2.438 0.454", "Si 1.229 1.224 2.462", "Si 3.081 -0.225 2.445", "Si -0.698 -0.109 2.264", "O -2.138 1.073 -0.417", "O -1.618 -1.253 -3.619", "O -2.548 1.272 -2.957", "O -4.401 0.437 0.720", "H -2.572 -0.933 -0.828", "H 0.635 -3.551 1.468", "H 1.044 -3.545 -0.892", "H 4.214 -2.551 0.595", "H 4.089 0.749 -1.413", "H 3.090 -1.101 -2.580", "H 0.322 1.225 -2.412", "H 0.044 3.395 0.469", "H 2.432 3.223 0.220", "H 1.255 2.076 3.685", "H 3.062 -1.053 3.686", "H 4.347 0.563 2.464", "H -1.920 0.668 2.604", "H -0.625 -1.258 3.213", "H -1.860 1.921 -0.043", "H -1.962 -0.338 -3.474", "H -1.598 -1.612 -2.712", "H -3.507 1.349 -3.063", "H -2.392 1.226 -1.941", "H -3.512 0.706 0.308", "H -4.179 0.165 1.623"], "intermediate 1": ["O -1.976 0.281 1.426", "Si -0.567 -0.031 0.539", "Si -2.048 -1.335 -1.021", "Si -1.049 -1.432 -3.149", "Si -0.586 0.857 -3.353", "Si 0.333 1.310 -1.240", "Si 2.530 0.483 -1.403", "Si 2.201 -1.829 -1.174", "Si 0.988 -2.586 -3.034", "Si 0.851 -1.927 0.759", "O 0.139 0.223 4.374", "O 0.384 0.959 1.786", "O -2.101 1.863 3.895", "O -0.440 3.478 2.294", "H -1.904 0.821 2.240", "H -3.363 -0.656 -1.296", "H -2.456 -2.722 -0.609", "H -1.864 -1.957 -4.288", "H 0.338 1.226 -4.465", "H -1.857 1.607 -3.581", "H 0.369 2.775 -0.942", "H 3.352 0.971 -0.254", "H 3.256 0.860 -2.651", "H 3.477 -2.594 -1.047", "H 0.740 -4.053 -2.901", "H 1.791 -2.402 -4.279", "H 0.123 -3.230 0.803", "H 1.768 -1.928 1.943", "H 0.284 0.424 3.411", "H 1.336 0.990 1.608", "H -0.082 -0.720 4.403", "H -1.614 2.575 3.424", "H -1.386 1.292 4.253", "H -0.096 2.582 2.028", "H -0.871 3.825 1.499"], "saddle 2": ["O -0.878 1.993 1.151", "Si 0.361 1.233 0.219", "Si -0.158 1.987 -1.942", "Si -1.307 0.142 -2.865", "Si -2.299 -0.834 -0.971", "Si -0.467 -0.968 0.498", "Si 0.811 -2.777 -0.270", "Si 1.804 -2.016 -2.247", "Si 0.119 -1.481 -3.783", "Si 2.666 0.003 -1.413", "O 1.650 1.854 1.117", "O 1.520 1.771 3.931", "O -0.554 -0.009 4.585", "O -2.555 1.108 3.076", "H -0.831 2.959 1.219", "H 0.973 2.442 -2.793", "H -1.139 3.121 -1.911", "H -2.313 0.581 -3.878", "H -2.918 -2.155 -1.278", "H -3.369 0.044 -0.417", "H -0.936 -1.192 1.898", "H 1.874 -3.116 0.724", "H -0.064 -3.981 -0.380", "H 2.669 -3.087 -2.843", "H 0.730 -0.949 -5.037", "H -0.705 -2.659 -4.187", "H 3.329 0.638 -2.619", "H 3.896 -0.511 -0.684", "H 1.555 1.793 2.951", "H 0.799 1.137 4.144", "H 2.513 1.572 0.775", "H -0.343 -0.854 4.161", "H -1.319 0.343 4.062", "H -1.976 1.418 2.333", "H -3.139 0.446 2.676"], "intermediate 2": ["O 2.231 0.091 -0.440", "Si 0.919 -0.667 -1.140", "Si -0.007 0.622 -2.904", "Si -2.243 0.993 -2.274", "Si -2.736 -0.906 -0.980", "Si -0.843 -1.031 0.404", "Si -1.014 0.728 1.953", "Si -0.877 2.833 0.912", "Si -2.434 2.847 -0.848", "Si 1.353 3.160 0.164", "O 1.762 -4.190 -0.162", "O 1.878 -3.210 2.376", "O 2.835 -0.666 2.134", "O 1.442 -2.092 -1.783", "H 2.097 1.091 -0.315", "H 0.021 -0.183 -4.161", "H 0.728 1.889 -3.163", "H -3.140 1.141 -3.458", "H -2.866 -2.122 -1.834", "H -4.008 -0.752 -0.220", "H -0.743 -2.348 1.097", "H 0.098 0.591 2.944", "H -2.279 0.539 2.725", "H -1.453 3.800 1.909", "H -2.273 4.091 -1.658", "H -3.839 2.863 -0.339", "H 1.114 4.425 -0.647", "H 1.852 3.824 1.441", "H 1.791 -3.855 0.773", "H 0.960 -3.124 2.675", "H 2.207 -2.276 2.305", "H 2.647 -0.382 1.206", "H 2.287 -0.082 2.682", "H 1.553 -2.878 -1.176", "H 0.981 -4.764 -0.198"], "saddle 3": ["O 1.241 -0.916 2.543", "Si 0.551 -0.327 1.154", "Si 1.952 -0.831 -0.708", "Si 0.680 -2.269 -2.067", "Si -0.701 -3.368 -0.514", "Si -1.432 -1.575 0.815", "Si -2.971 -0.365 -0.487", "Si -1.924 0.638 -2.337", "Si -0.719 -1.024 -3.481", "Si -0.548 2.376 -1.497", "O 0.305 1.295 1.257", "O 2.376 2.689 2.303", "O -1.904 2.102 2.645", "O 3.582 0.357 3.074", "H 2.130 -0.536 2.773", "H 2.399 0.375 -1.460", "H 3.179 -1.548 -0.249", "H 1.516 -3.210 -2.869", "H 0.079 -4.353 0.288", "H -1.818 -4.105 -1.170", "H -2.064 -2.030 2.089", "H -3.592 0.697 0.362", "H -4.079 -1.282 -0.890", "H -3.013 1.059 -3.277", "H -1.651 -1.973 -4.161", "H 0.106 -0.398 -4.555", "H -1.504 3.546 -1.550", "H 0.374 2.678 -2.654", "H 0.051 1.809 0.168", "H 1.572 2.237 1.931", "H 2.051 3.211 3.052", "H -2.645 1.828 2.083", "H -1.100 1.811 2.147", "H 3.253 1.257 2.821", "H 4.269 0.147 2.424"], "the products' complex": ["O 1.199 -1.097 2.646", "Si 0.506 -0.325 1.328", "Si 1.964 -0.789 -0.514", "Si 0.765 -2.220 -1.950", "Si -0.680 -3.359 -0.486", "Si -1.438 -1.614 0.892", "Si -2.966 -0.396 -0.400", "Si -1.965 0.536 -2.310", "Si -0.594 -1.010 -3.431", "Si -0.743 2.488 -1.847", "O 0.250 1.237 1.547", "O 2.431 2.527 2.182", "O -1.956 2.237 2.557", "O 3.574 0.233 3.138", "H 2.085 -0.730 2.890", "H 2.463 0.403 -1.256", "H 3.171 -1.539 -0.050", "H 1.632 -3.143 -2.741", "H 0.071 -4.374 0.306", "H -1.774 -4.070 -1.206", "H -2.127 -2.124 2.116", "H -3.585 0.707 0.391", "H -4.079 -1.280 -0.853", "H -3.059 0.946 -3.241", "H -1.459 -1.960 -4.189", "H 0.240 -0.282 -4.430", "H -1.385 3.289 -0.771", "H -0.703 3.320 -3.081", "H 0.653 2.188 -1.453", "H 1.552 2.083 1.938", "H 2.216 3.151 2.891", "H -2.654 2.055 1.912", "H -1.124 1.833 2.156", "H 3.254 1.114 2.811", "H 4.263 -0.032 2.511"]}, "run_times": ["search by a learned potential (OrbMol-v2) plus a model of solvation (35 atoms): 969 s on 32 vCPUs (AMD EPYC).", "convergence of saddles, with the descents to their ends, by B3LYP-D4 in C-PCM water, in PySCF, 4 runs (35 atoms): 1,414 to 1,686 s each on 16 vCPUs (AMD EPYC, Intel Xeon).", "relaxation of the lowest candidates by B3LYP-D4 in C-PCM water, in PySCF, 6 runs (24 to 35 atoms): 134 to 1,857 s each on 16 vCPUs (AMD EPYC, Intel Xeon).", "vibrations by B3LYP-D4 in C-PCM water, in PySCF, 16 runs (24 to 35 atoms): 649 to 1,587 s each on 32 vCPUs (AMD EPYC, Intel Xeon).", "def2-TZVPD single points in PySCF, in four functionals in SMD water, and in ωB97M-V also in C-PCM and a vacuum, 9 runs (27 to 35 atoms): 600 to 1,784 s each on 8 vCPUs (AMD EPYC, Intel Xeon).", "search by a learned potential (OrbMol-v2) plus a model of solvation, 3 runs (11 to 27 atoms): 40 to 310 s each on 16 vCPUs (AMD EPYC).", "relaxation of the lowest candidates by B3LYP-D4 in C-PCM water, in PySCF, 2 runs (3 to 11 atoms): 17 to 108 s each on 4 vCPUs (AMD EPYC).", "vibrations by B3LYP-D4 in C-PCM water, in PySCF, 2 runs (3 to 11 atoms): 7 to 101 s each on 4 vCPUs (AMD EPYC).", "search by a learned potential (OrbMol-v2) plus a model of solvation (3 atoms): 10 s on 4 vCPUs (AMD EPYC).", "def2-TZVPD single points in PySCF, in four functionals in SMD water, and in ωB97M-V also in C-PCM and a vacuum, 3 runs (3 to 24 atoms): 18 to 795 s each on 4 vCPUs (AMD EPYC)."]}